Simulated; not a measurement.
{"formula": "C16H19NO2", "space_group": "C2", "property": "relaxed structure and formation energy", "method": {"name": "r²SCAN+rVV10", "program": "dft", "known_error": "On molecular and organic crystals with hydrogen in our tests, none with a Hubbard U, it put 14 formation energies 0.1 eV per atom below their measured enthalpies, and made volumes 5% too small, on average. Its competing phases and elements may have used any of our builds. Put on one zero, their energies agreed within 0.13 meV per atom in nine of ten, but about one magnetic run in fifty ended in another state."}, "notes": ["The hull is built from a list of measured and predicted phases of these elements, in the same method. Most of those were relaxed by a learned potential and then loosely by DFT, which in a few left the potential's cell as it was.", "The formation energy leaves out zero-point energy, which matters with so much hydrogen, and in our tests those of compounds rich in N–H bonds lay 0.06 to 0.19 eV per atom below their measured enthalpies.", "The cohesive energy is relative to free atoms, and not to free molecules.", "An organic compound can lie far above the hull and still keep, since its bonds change only over high barriers.", "The groups are judged by their atoms' distances, and leave out bonds to metals.", "A label such as C1 counts that element's sites, in the structure's order.", "The formation energy is relative to graphite, H₂ molecules, O₂ molecules and N₂ molecules.", "Our list of phases has no other structure of this formula, so none was compared.", "In a crystal of molecules, the gap in r²SCAN+rVV10 was typically 35 to 45% narrower than by G₀W₀ in our tests."], "values": {"formation_energy_eV_per_atom": -0.187, "energy_above_hull_meV_per_atom": 123, "cohesive_energy_eV_per_atom": 4.88, "band_gap_eV": 4.28, "gap_is_direct": false, "least_direct_gap_eV": 4.29, "density_g_per_cm3": 1.28, "volume_Å3_per_atom": 8.77, "magnetic_order": "none", "covalent_groups_of_non_metals_per_formula_unit": {"C7H10N": 1, "C9H9O2": 1}, "dimensions_of_bonding": 0, "is_polar": true, "nearest_neighbours_Å": {"H–N": 1.04, "C–H": 1.08, "C–O": 1.25, "C–C": 1.39}, "neighbours": {"C1, C2, C3, C4, C5, C6, C7, C8, C9 and C10": "1 H at 1.08 to 1.09 Å and 2 C at 1.39 to 1.40 Å (C–C–C 120 to 121°)", "C11 and C12": "3 C at 1.39 to 1.51 Å", "C13": "2 H at 1.09 Å (109° apart), 1 N at 1.49 Å and 1 C at 1.50 Å (N–C–C 112°)", "C14": "1 H at 1.09 Å and 3 C (1 at 1.51 and 2 at 1.53 Å)", "C15": "2 O at 1.25 and 1.27 Å (124° apart) and 1 C at 1.53 Å", "C16": "3 H at 1.09 Å and 1 C at 1.53 Å", "H1, H2, H3, H4, H5, H6, H7, H8, H9, H10, H11, H12, H13, H15, H17 and H19": "1 C at 1.08 to 1.09 Å", "H14 and H16": "1 N at 1.04 to 1.07 Å, facing 1 O at 1.59 to 1.75 Å (N–H···O 162 to 174°)", "H18": "1 N at 1.04 Å, facing 1 O at 1.78 Å (N–H···O 177°)", "O1 and O2": "1 C at 1.25 to 1.27 Å", "N": "3 H (2 at 1.04 and 1 at 1.07 Å) and 1 C at 1.49 Å"}, "lowest_mixture_of_other_formulas": [{"formula": "CH4", "space_group": "I-43m", "share_of_atoms": 0.395, "formation_energy_eV_per_atom": -0.258, "structure_is_from": "the Materials Project"}, {"formula": "C", "share_of_atoms": 0.342}, {"formula": "NH3·H2O", "space_group": "Pbca", "share_of_atoms": 0.184, "formation_energy_eV_per_atom": -0.675}, {"formula": "H2O", "space_group": "R-3", "share_of_atoms": 0.079, "formation_energy_eV_per_atom": -1.067, "structure_is_from": "the Materials Project"}], "energy_above_that_mixture_meV_per_atom": 123}, "structure": {"cell": {"a": 30.512, "b": 5.773, "c": 7.633, "beta": 97.59}, "sites": [["C", "4c", 0.0392, 0, 0.3484], ["C", "4c", 0.0448, 0.4383, 0.8638], ["C", "4c", 0.0584, 0.1787, 0.4543], ["C", "4c", 0.0629, 0.2488, 0.9599], ["C", "4c", 0.064, 0.8045, 0.3196], ["C", "4c", 0.0719, 0.6229, 0.8309], ["C", "4c", 0.1021, 0.1624, 0.5316], ["C", "4c", 0.1079, 0.2419, 0.0215], ["C", "4c", 0.1076, 0.7873, 0.3981], ["C", "4c", 0.1167, 0.617, 0.8939], ["C", "4c", 0.127, 0.9664, 0.5039], ["C", "4c", 0.1354, 0.4256, 0.9883], ["C", "4c", 0.1743, 0.9473, 0.5867], ["C", "4c", 0.1843, 0.4148, 0.0542], ["C", "4c", 0.1955, 0.5824, 0.2095], ["C", "4c", 0.2132, 0.4777, 0.912], ["H", "4c", 0.005, 0.0136, 0.2892], ["H", "4c", 0.0098, 0.4411, 0.8149], ["H", "4c", 0.0393, 0.3312, 0.4784], ["H", "4c", 0.0421, 0.104, 0.9869], ["H", "4c", 0.0497, 0.6653, 0.2352], ["H", "4c", 0.0585, 0.7713, 0.7547], ["H", "4c", 0.1166, 0.3012, 0.6163], ["H", "4c", 0.1218, 0.0918, 0.0947], ["H", "4c", 0.1266, 0.6333, 0.3782], ["H", "4c", 0.1374, 0.7634, 0.8709], ["H", "4c", 0.1796, 0.0383, 0.7132], ["H", "4c", 0.1835, 0.7661, 0.6078], ["H", "4c", 0.192, 0.239, 0.1016], ["H", "4c", 0.1994, 0.2163, 0.434], ["H", "4c", 0.2046, 0.3738, 0.7927], ["H", "4c", 0.2022, 0.9442, 0.3513], ["H", "4c", 0.2089, 0.6598, 0.8768], ["H", "4c", 0.2378, 0.0338, 0.531], ["H", "4c", 0.2481, 0.4486, 0.9585], ["O", "4c", 0.1926, 0.7944, 0.1755], ["O", "4c", 0.2071, 0.4999, 0.3632], ["N", "4c", 0.2053, 0.0441, 0.4701]], "relaxed_in": "r²SCAN+rVV10", "before_relaxation": {"source": "a measured one from the Crystallography Open Database", "space_group": "C2", "cell": {"a": 30.97, "b": 5.883, "c": 7.824, "beta": 99.83}, "sites": [["C", "4c", 0.0415, 0, 0.3522], ["C", "4c", 0.0455, 0.455, 0.8658], ["C", "4c", 0.0606, 0.1727, 0.4559], ["C", "4c", 0.0636, 0.2704, 0.9598], ["C", "4c", 0.0659, 0.813, 0.3205], ["C", "4c", 0.0722, 0.6313, 0.8336], ["C", "4c", 0.1044, 0.1602, 0.5296], ["C", "4c", 0.1081, 0.2598, 0.0204], ["C", "4c", 0.1096, 0.7992, 0.395], ["C", "4c", 0.1167, 0.6228, 0.8955], ["C", "4c", 0.1292, 0.9741, 0.4997], ["C", "4c", 0.1353, 0.4368, 0.9889], ["C", "4c", 0.1766, 0.9576, 0.5796], ["C", "4c", 0.1841, 0.4231, 0.0545], ["C", "4c", 0.1967, 0.5819, 0.2094], ["C", "4c", 0.2114, 0.484, 0.9156], ["H", "4c", 0.0113, 0.009, 0.3019], ["H", "4c", 0.0149, 0.4606, 0.8234], ["H", "4c", 0.0438, 0.3012, 0.4773], ["H", "4c", 0.0452, 0.1491, 0.9833], ["H", "4c", 0.0527, 0.6941, 0.2477], ["H", "4c", 0.06, 0.7593, 0.7688], ["H", "4c", 0.1176, 0.2805, 0.6012], ["H", "4c", 0.1202, 0.1305, 0.084], ["H", "4c", 0.1263, 0.6696, 0.3745], ["H", "4c", 0.1348, 0.7462, 0.8736], ["H", "4c", 0.1817, 0.044, 0.6898], ["H", "4c", 0.1841, 0.7965, 0.6071], ["H", "4c", 0.1915, 0.2638, 0.0938], ["H", "4c", 0.1989, 0.1934, 0.4348], ["H", "4c", 0.202, 0.3904, 0.8123], ["H", "4c", 0.2033, 0.9607, 0.366], ["H", "4c", 0.2071, 0.645, 0.8851], ["H", "4c", 0.2344, 0.0413, 0.52], ["H", "4c", 0.2424, 0.4557, 0.9604], ["O", "4c", 0.1958, 0.7892, 0.1796], ["O", "4c", 0.2073, 0.4953, 0.3586], ["N", "4c", 0.2062, 0.0469, 0.4638]]}}, "measured": ["Measured at 173 K: a = 30.970 Å, b = 5.883 Å, c = 7.824 Å and β = 99.83° (Lemmerer, Acta Crystallographica C, 2011; COD 2017999). The relaxed volume is 5.1% smaller. In the measured cell, the relaxed fractional coordinates put every atom but H within 0.12 Å of its measured place, and every H within 0.26 Å. A measured place of H is often rough, above all where it was found with X-rays, which hardly see H and put it too near the atom that it is bonded to."], "notes_on_the_results": {"notes": ["DFT reaches this structure both by itself and after a learned potential has taken the relaxation's first steps. No distortion of lower symmetry was looked for, except any that an order of spins or orbitals brings, so the crystal may be unstable against one.", "Its volume ends 5% smaller than in the measured structure from which it began. The calculation leaves out thermal and zero-point expansion.", "The strongest bonds, judged by their lengths, form separate C₉H₉O₂ and C₇H₁₀N groups, and the shortest contact between those is H–O at 1.59 Å. Between atoms other than H it is O–N at 2.66 Å.", "No moments survive from a start with parallel spins.", "The band gap is indirect, from the zone-boundary point k = (1, 0, −0.5) to the zone-boundary point k = (1, 0, 0). The least direct gap lies at Γ. Here k is in the reciprocal axes of the conventional cell."]}, "run_times": {"relaxation_and_ground_state": ["The learned potential PET-MAD, first guess at the structure, which DFT may not use (76 atoms): 55 s on 4 vCPUs (AMD EPYC).", "r²SCAN+rVV10 single point, 2 runs (76 atoms, 15 k-points, spin-polarised): 12 to 21 s each on 16 vCPUs.", "r²SCAN+rVV10 relaxation, 4 runs (76 atoms): from 17 s (15 k-points, 2 steps) to 58 s (64 k-points, 2 steps) on 16 vCPUs, summing to 1.9 min.", "r²SCAN+rVV10 single point with band energies, 2 runs (76 atoms, 15 k-points): 18 s (bands at 43 k-points) and 32 s (bands at 25 k-points) on 16 vCPUs.", "Together these used 56 vCPU-minutes."]}}